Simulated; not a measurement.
{"film": "amorphous In–Zn oxide (In:Zn = 1:1)", "defect": "one F in place of an O", "series": "F atoms in place of O in amorphous In–Zn oxide (In:Zn = 1:1), from site to site", "method": "Plane-wave PAW DFT in our DFT code, at the one k-point (¼, ¼, ¼) and at the film's own fixed lattice. r²SCAN found the structures, with the middle of a smooth cutoff at 330 eV in the searches and then at 540 eV. HSE06, DD-PBE0 and HISS are single points at those structures, at 510 eV. DD-PBE0 has 1/ε∞ = 0.248 of exact exchange, by the film's calculated ε∞, and HISS is a double range-separated hybrid. An even number of electrons was relaxed without spin, and then tested for a lower magnetic state in r²SCAN, but not in the hybrids. \"HSE06, relaxed\" is no single point, but has each structure converged again in HSE06. At each charge DFT relaxed starting structures about the site. Where a first round of those gave a form of the wanted sort, with an even number of electrons, a learned potential proposed more. The lowest form of that sort was taken, which needn't be the lowest in the cell. Where hops were searched, it then settled, step by step, into any lower minimum that it reaches with its charge kept, either over less than 0.2 eV or, if that minimum is no hop away, by a way no higher than its lowest hop. The film wasn't annealed about it. At +1 it's the ion F⁻ at the chosen O's site, or within 2.5 Å of it. At −1, r²SCAN searched for a form that traps two further electrons on metals, of which one lies within 4.2 Å of that site or of the ion. Where there is none, or the level (+1/−1) lies over the conduction edge, it's a shallow donor as far as this search shows, and any such trap is at most metastable. Its starts had the ion at or beside its site, so that form and level are for an ion that has had no time to diffuse away. Parting into a neutral vacancy and a distant ion is often lower, and is estimated apart, where both were calculated. That adds the vacancy's formation energy to that of the added ion that is its cell's lowest in r²SCAN, with no interaction or barrier. Charge 0 wasn't searched, since all three traps of one electron that we tested gave it to the band in a larger cell. A formation energy has the Fermi level at the same method's conduction edge, counts F from ½F₂ and O from ½O₂ at rest, and has Kumagai and Oba's correction for a charge's images. A level (q/q′) is the Fermi level at which those charges' lowest forms tie. Unless they say otherwise, levels are counted from the same method's conduction edge in the perfect cell, with its atoms at rest, so a positive one is in the band. The valence edge is that cell's highest filled level, and a level under it means that the holes would rather be in the band. Two charges' forms may lie at different places, and what is calculated from both then includes the energy of that move. The edges are from a 2×2×2 mesh through Γ. Electrons that spread over more than a quarter of the atoms are the band's, and give no value. Atoms' charges and spins, lengths and harmonic wavenumbers are r²SCAN's, the last with all but the defect's own atoms held. A free energy adds the ideal gases, those atoms' modes and an O₂'s spin states, less the chosen O's three modes for each O of the film that those atoms include or replace, and no other change in the film's vibrations or edges. To see whether the glass itself had relaxed, each of r²SCAN's forms was undone and relaxed, which can miss a gain. A form one hop away wasn't, and may include one. It's the end of a hop that was recorded, and others may end lower. In, Ga and Zn count as bonded to O, F or N within 2.65, 2.35 and 2.5 Å, and to Cl within 0.35 more. Two anions are bonded within 2.1 Å, or 2.3 with Cl. A metal's count of O leaves out an added O₂. Its bond to O is broken or made if it passes that length by 0.15 Å on both sides. Coordinates are in Å from the middle of the defect's anions, or from the O that has most of a lone hole, as are a form's distances to the chosen site and to other forms. The film's change leaves out any atom that is added or taken out, with its bonds.", "film's_making": "The film is modelled by 7 cubic, periodic and stoichiometric cells of 162 atoms, with no surface and no hydrogen of their own. A learned potential cooled each from a melt, at 10 K/ps from 1,900 to 700 K, at no pressure. 5 more of this film's cells were dropped for beginning to crystallise. r²SCAN relaxed the cells to zero pressure, though a cube keeps a shear stress of about 1 GPa, and aged them: it put a vacancy (neutral, and +2) or a proton at each O, or a hydride beside each metal atom, relaxed, undid that and relaxed again, and kept any form that was over 0.04 eV lower with no O–O or metal–metal bond. A wider search can still find lower ones. A sputtered or ALD film isn't made so, and its structure may differ.", "known_errors": "At 30 sites of ten such defects in three compositions, r²SCAN's search was repeated with up to twice the starts and other random shakes. Of their 55 forms, 51 kept their energy within 0.05 eV. The other four differed by 0.3 to 0.5 eV (20 to 35% of r²SCAN's mean gap), two each way, so a search can miss a lower form. The two that fell were among the five traps beside F or Cl, so the level (+1/−1) may well be too high, there by 0.15 eV. In cells four times as large, relaxed again in r²SCAN at the lower cutoff and with no new search, 55 formation energies moved by 0.13 eV, and 39 levels by 0.12 (root mean squares; both about 9% of that gap). Those of charged added O, of two holes and of two trapped electrons moved by up to 0.5. At the same structures, 16 r²SCAN levels differed in VASP by 0.04 eV, and 47 formation energies by 0.08 (root mean squares; 3 and 6% of that gap). From each method's conduction edge, 27 two-electron levels of added O, and of N, F or Cl in an O's place, lay on average 0.60 eV higher in r²SCAN than in the RPA with G₀W₀'s edge, and 0.42 higher in HSE06 (20 and 14% of G₀W₀'s gap). DD-PBE0's and HISS's differed from the RPA's by 2 and 4% of it (root mean squares).", "lab_check": "No energy or level of this defect in an amorphous film was compared with a measurement, so those and their trends with composition are unchecked. In crystals, the enthalpies of making ZnF₂ and GaF₃ from their metals' oxides and F₂, with O₂ given off, were compared with measured ones, at 298 K and with r²SCAN's harmonic modes. HSE06's were 2.5% off (0.05 eV for each F; a root mean square), within our bar of 0.2 eV, r²SCAN's and DD-PBE0's 3%, and HISS's 6%. In crystalline In₂O₃ and ZnO, r²SCAN's search found no form that traps further electrons. That agrees with measured films of In₂O₃ and (Mg,Zn)O, in which F is a shallow donor, though most of their F gives no carrier. HSE06's gap of amorphous InGaZnO₄ is 21% under measured ones, and DD-PBE0's and HISS's are 8 to 9% over.", "cell": {"atoms": "In36 Zn36 O90", "side_Å": 12.78, "film's_density_g/cm³": 6.32}, "site": "cell 6, site 82 (In3), an O that was chosen at random, apart from its cell's others", "that_O_in_the_perfect_film": {"its_metals_(and_how_many_O_each_has)": "In at 2.08 Å (5 O), In at 2.12 Å (6 O), In at 2.15 Å (6 O)", "Bader_charge_e": -1.27, "electron's_potential_energy_over_the_mean_at_O_eV": 0.04}, "cell's_gap_eV": {"r²SCAN": 0.87, "HSE06": 1.94, "DD-PBE0": 2.61, "HISS": 2.83, "HSE06, relaxed": 2.01}, "calculated_static_permittivity_in_the_correction": 14.6, "charges": [{"charge": "+1", "starting_structures": "23", "it_is": "a fluoride ion", "its_anions": [{"atom": "F", "its_metals_(and_how_many_O_each_has)": "In at 2.24 Å (5 O), In at 2.31 Å (4 O), In at 2.32 Å (5 O)", "Bader_charge_e": -0.8}], "from_the_chosen_site_Å": 0.07, "film's_change": {"furthest_move": "Zn by 0.60 Å", "move_over_0.5_Å": "1 Zn", "bonds_broken": "1 In–O and 1 Zn–O", "bonds_made": "1 In–O and 1 Zn–O"}, "atoms_within_3.5_Å_xyz": "F 0.00 0.00 0.00; In -1.20 1.34 -1.33; In 1.08 -0.97 -1.80; In -0.09 -0.37 2.29; O -0.64 -0.29 -2.70; O 0.93 -2.16 1.84; O 2.57 -1.66 -0.47; O 0.59 2.61 -1.61; O -2.08 -1.09 2.24; O -0.53 1.66 2.74; Zn 2.69 -1.28 1.45; O 2.03 0.30 2.59; Zn -3.20 -0.02 0.97; O -3.19 0.65 -0.91; O -1.71 2.93 0.07", "its_own_atoms'_wavenumbers_cm⁻¹": [321, 232, 153], "of_which_the_images'_correction_in_r²SCAN_eV": 0.08, "to_add_for_a_free_energy_eV": {"against": "1 bar of F₂ and 0.2 bar of O₂", "100 °C": -0.07, "250 °C": -0.1, "400 °C": -0.13}}, {"charge": "−1", "starting_structures": "42, of which 22 shared their charge with a band, or had no bond to hold it", "it_is": "a fluoride ion, with two electrons trapped near it", "its_anions": [{"atom": "F", "its_metals_(and_how_many_O_each_has)": "In at 2.18 Å (5 O), In at 2.22 Å (5 O), In at 2.53 Å (4 O)", "Bader_charge_e": -0.82}], "trapped_electrons": {"of_the_highest_filled_level": "In with 4 O has 18% (and gains 0.54 e), Zn with 3 O has 16% (and gains 0.35 e)", "closest_of_those_metals": "In–Zn at 2.65 Å, against 3.71 in the perfect film"}, "from_the_chosen_site_Å": 0.33, "film's_change": {"furthest_move": "Zn by 0.92 Å", "move_over_0.5_Å": "2 Zn", "bonds_broken": "2 Zn–O", "bonds_made": "1 Zn–O"}, "atoms_within_3.5_Å_xyz": "F 0.00 0.00 0.00; In -1.06 1.11 -1.54; In 0.04 -0.64 2.12; In 0.92 -1.58 -1.76; O -0.38 1.40 2.60; O -0.56 -0.54 -2.91; O 0.72 2.34 -1.84; O 1.05 -2.44 1.66; Zn -3.03 -0.29 0.75; O -1.96 -1.36 2.07; O -1.56 2.75 -0.13; O 2.19 0.02 2.41; O -3.05 0.43 -1.10; Zn 0.36 -3.39 0.09", "its_own_atoms'_wavenumbers_cm⁻¹": [364, 185, 134], "trapped_electrons'_Kohn–Sham_level_from_the_conduction_edge_eV": {"r²SCAN": 0.19, "HSE06": -0.22, "DD-PBE0": -0.83, "HISS": -0.56, "HSE06, relaxed": -0.51}, "of_which_the_images'_correction_in_r²SCAN_eV": 0.08, "to_add_for_a_free_energy_eV": {"against": "1 bar of F₂ and 0.2 bar of O₂", "100 °C": -0.08}}], "between_the_charges'_forms_in_r²SCAN_Å": {"+1 and −1": 0.4}, "stablest_of_these_charges_at_the_conduction_edge,_before_any_hop": {"r²SCAN": "+1", "HSE06": "+1", "DD-PBE0": "+1", "HISS": "+1", "HSE06, relaxed": "+1"}, "those_methods_agree_on_it": true, "notes": ["At charge −1, in r²SCAN and HSE06, the highest filled level lies over the conduction edge or within 0.3 eV of it, so in a larger cell the band may take its electrons.", "In r²SCAN, HSE06, DD-PBE0, HISS and relaxed HSE06 it's a shallow donor here, unless the ion can leave its site behind, and this form at −1 is at most metastable."], "note_on_the_runs": "A run of rough relaxations has up to four, with the time of all and the steps of the longest.", "run_times": ["rough r²SCAN relaxations of a search, in our DFT code, 22 runs (162 atoms): 77 to 1,823 s each on 4 vCPUs (AMD EPYC, Intel Xeon).", "relaxations with a learned potential, and not DFT (162 atoms): 6 s on one shared H100.", "r²SCAN relaxation and single point, in our DFT code, 4 runs (162 atoms): 223 to 288 s each on 8 vCPUs (AMD EPYC).", "single points in HSE06, DD-PBE0, HISS, with the search for lower states, in our DFT code, 2 runs (162 atoms): 41 to 73 s each on one H100.", "HSE06 relaxation and single point, in our DFT code, 2 runs (162 atoms): 22 to 24 s each on one H100.", "r²SCAN force constants by finite differences, in our DFT code, 3 runs (162 atoms): 185 to 484 s each on 8 vCPUs (AMD EPYC, Intel Xeon).", "the molecule F₂ in each method, with its modes, in our DFT code (2 atoms): 193 s on 8 vCPUs (Intel Xeon).", "the molecule O₂ in each method, in our DFT code (2 atoms): 44 s on one H200.", "rough r²SCAN relaxations of a search, in our DFT code (162 atoms): 49 s on 8 vCPUs (AMD EPYC).", "single points in HSE06, DD-PBE0, HISS, with the search for lower states, in our DFT code (162 atoms): 38 s on one H200.", "HSE06 relaxation and single point, in our DFT code (162 atoms): 18 s on one H200.", "single points in r²SCAN, HSE06, DD-PBE0, HISS, with the search for lower states, in our DFT code (162 atoms): 113 s on one H200.", "single points in HSE06, with the search for lower states, in our DFT code (162 atoms): 34 s on one H200."]}